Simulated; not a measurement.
{"formula": "C2H6KN4O4P", "space_group": "Fdd2", "property": "Bader charges", "method": {"name": "r²SCAN+rVV10, with Bader's analysis of the density", "program": "our DFT code", "known_error": "In our tests on over 100 crystals, our DFT code's and VASP's mean charges of an element differed by 0.01 e in the median, and by about 0.3 e at most, in perchlorates, where our DFT code's match a calculation with all the electrons."}, "notes": ["Sites are numbered by element in the order of the structure's list, and are given only where an element's atoms differ by 0.05 e or more.", "A Bader charge is not an oxidation state: in a salt it's usually smaller, and in an alloy it also counts how the atoms share the space.", "Our own script averages the atoms' charges, and gives any maximum of the density on a bond between two like atoms of a non-metal or metalloid to those atoms.", "The remaining notes are on the crystal's structure and ground state.", "The gap in r²SCAN+rVV10 is typically 20 to 30% too narrow, by our tests."], "structure": {"cell": {"a": 10.336, "b": 12.542, "c": 10.842}, "sites": [["K", "8a", 0, 0, -0.0043], ["C", "16b", 0.0821, 0.1377, 0.7138], ["P", "8a", 0, 0, 0.3133], ["O", "16b", 0.0178, 0.3607, 0.28], ["O", "16b", 0.032, 0.1003, 0.245], ["N", "16b", 0.0981, 0.2987, 0.9497], ["N", "16b", 0.1219, 0.2288, 0.6562], ["H", "16b", 0.0281, 0.2941, 0.8848], ["H", "16b", 0.0669, 0.2939, 0.679], ["H", "16b", 0.1132, 0.4796, 0.2327]], "relaxed_in": "r²SCAN+rVV10", "starting_structure": "a calculated one from the Materials Project"}, "values": {"mean_charges_e": {"K": 0.9, "C": 2.01, "P": 3.77, "O": -1.42, "N": -1.49, "H": 0.49}, "charges_of_unlike_sites_e": {"O1": -1.29, "O2": -1.55, "N1": -1.33, "N2": -1.64}, "mean_basin_volumes_Å3": {"K": 20.2, "C": 4.1, "P": 3.2, "O": 16.9, "N": 15.3, "H": 2.5}}, "ground_state": {"method": "r²SCAN+rVV10", "program": "our DFT code", "energy_above_hull_meV_per_atom": 30, "magnetic_order": "none"}, "run_times": {"this_property": ["Our DFT code, r²SCAN+rVV10 single point with Bader charges (36 atoms, 5×5×5 k-mesh): 34 s on 16 vCPUs (AMD EPYC)."]}}